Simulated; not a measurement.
{"material": "amorphous SiO₂/largely crystalline HfO₂ with an oxide layer of 75% Ca and 25% Nb", "family": "dipole layers between amorphous silica and largely crystalline hafnia", "design": {"dopant": "Nb", "codopant": "Ca", "share": 75}, "added_cations_1e14_per_cm2": {"Ca": 5.44, "Nb": 1.81}, "method": "Learned potentials made this structure. NEP89 quenched the two films, and PET-MAD relaxed them, and then, with every mass set to 25 u, melted the middle of the stack at 5000 K, held it at 3200 K for 4.5 ps, cooled it to 1400 K in 9 ps and then to 100 K, and relaxed it. r²SCAN at 500 eV (PAW, Γ point, dipole correction) then relaxed it for up to 12 steps, towards 0.12 eV/Å. Atoms tagged 0 stayed where the potentials put them, and those tagged 2 moved as one body. The undoped stacks' and crystalline oxides' values were calculated beforehand in the DFT code, with the same PAW files. A threshold shift is the vacuum step of a blank, which is the same stack with a layer of HfO₂, less this stack's.", "check_against_measurements": "This method missed its check: for six elements, differences between mean shifts were 0.32 V off, where 0.25 was allowed and predicting no change gives 0.44. That supports a large change's direction, and not its size. The other quantities are unchecked. No measured shift was compared for Ca. No measured shift was compared for Nb.", "limits": "There is no silicon channel, gate metal or fixed charge, and the layer was put at the interface by hand. The potentials have no explicit long-range electrostatics. PET-MAD's energies favour large dipoles more than r²SCAN's do, so it probably exaggerates differences between layers. The slab's free faces can set its gap. The melt's height is fixed by an assumed volume for each oxide, which the added thickness mostly repeats.", "note": "This is one small glass. Its step scatters from glass to glass by 0.6 to 1.2 V, depending on the layer, so only the mean of many is a prediction. A state's shares are as the DFT code divides it among the atoms, and another division would give other shares.", "zero_of_the_shifts": "The blank only adds HfO₂ to HfO₂, which should shift nothing, yet its vacuum step lies 0.26 ± 0.05 V from that of the stack with no layer, for an unknown cause. So the zero of these shifts is unsure by about that much, and those from the blank were mostly more negative than the measured ones.", "threshold_shift_of_all_cells_V": {"mean": -0.777, "standard_error": 0.077, "cells": 128, "mean_from_the_stack_with_no_layer": -0.513}, "r2SCAN": {"vacuum_step_hafnia_less_silica_eV": -0.264, "slab_gap_eV": 3.697, "highest_filled_state_shares": {"O": 0.93, "Si": 0.05, "Hf": 0.0, "Nb": 0.0, "Ca": 0.02}, "lowest_empty_state_shares": {"O": 0.32, "Si": 0.02, "Hf": 0.01, "Nb": 0.63, "Ca": 0.02}, "threshold_shift_V": -1.101, "largest_force_left_eV_per_angstrom": 0.083, "dopants": {"Ca": {"effective_coordination_number": 4.83, "oxygen_bond_angstrom": 2.347, "share_of_its_oxygens_on_Si": 0.67, "share_of_its_oxygens_on_Hf": 0.33}, "Nb": {"effective_coordination_number": 3.95, "oxygen_bond_angstrom": 1.877, "share_of_its_oxygens_on_Si": 0.25, "share_of_its_oxygens_on_Hf": 0.38}}, "Si_O_Si_bridges": 42, "oxygens_on_one_Si": 12, "O_O_bonds": 0}, "structure_from_the_learned_potentials": {"cell_angstrom": [10.5, 10.5, 29.0], "elements": "O O O O O Si Si O Si Si Si Si O O O O O O Si O O O Si O Si Si O Si Si O O O O O O Si O O O O Si O O O O Si Si Si O O O Si Si Si O O O O O O O Si O O O Si O O Si Si O O Hf O O O Hf Hf O O O O Hf O O Hf O O Hf O Hf O O O Hf O O O O O Hf Hf O O O O O O O Hf O O O O O O O Hf Hf Hf Hf O O O O O Hf O O Hf Hf O O Hf Hf O O Hf Hf O Hf Hf O O O Nb Ca O O Ca O O Ca O O O Ca O Ca Nb O Ca O", "tags": "0001110111010010110000111011001110100011000101001010110000100111100011111221121121211121112222111222211222222112111211222111222222121121121112211111111111111111111", "positions_angstrom": [[0.65, 7.372, 8.719], [7.923, 1.244, 8.948], [8.606, 9.774, 5.935], [4.294, 6.375, 10.737], [3.45, 1.235, 10.89], [7.928, 6.59, 10.113], [7.054, 9.508, 6.378], [6.829, 8.631, 14.88], [8.348, 2.808, 9.348], [5.432, 6.232, 11.946], [3.577, 5.791, 7.31], [1.35, 10.337, 13.194], [9.646, 9.429, 8.243], [1.666, 3.479, 5.383], [8.664, 8.026, 10.086], [0.365, 2.667, 7.481], [0.877, 3.482, 13.388], [1.841, 6.735, 10.981], [6.63, 6.561, 7.113], [2.725, 1.775, 7.004], [2.504, 6.864, 6.711], [7.392, 6.573, 8.558], [0.057, 4.316, 14.447], [1.16, 0.572, 11.684], [8.166, 4.391, 14.311], [6.426, 0.661, 8.685], [5.61, 0.268, 9.996], [1.751, 8.311, 11.248], [10.016, 9.482, 6.674], [9.395, 3.806, 5.61], [9.732, 2.804, 10.061], [8.8, 5.418, 10.59], [7.684, 3.383, 13.066], [0.58, 0.2, 6.492], [5.031, 7.134, 13.202], [1.262, 1.297, 7.494], [8.175, 3.65, 7.923], [7.003, 2.709, 5.684], [7.075, 3.229, 10.368], [5.642, 4.656, 12.126], [0.353, 3.848, 6.334], [1.536, 0.612, 8.923], [5.041, 6.431, 7.402], [4.997, 9.792, 12.149], [3.737, 4.37, 6.564], [1.334, 6.354, 16.392], [5.783, 1.675, 5.993], [3.136, 2.977, 5.999], [7.021, 5.2, 15.006], [4.432, 2.27, 5.266], [2.523, 0.681, 13.886], [7.929, 3.869, 6.337], [2.877, 5.586, 10.382], [2.143, 0.351, 10.407], [6.676, 9.743, 7.95], [6.801, 7.912, 6.208], [5.627, 1.62, 7.628], [6.175, 0.134, 5.551], [6.631, 6.979, 11.094], [0.434, 5.36, 6.951], [0.163, 8.031, 6.258], [10.056, 8.404, 9.404], [2.803, 9.275, 10.351], [5.563, 2.035, 12.093], [4.464, 3.374, 14.54], [0.928, 6.899, 7.164], [2.892, 5.455, 8.741], [7.207, 5.324, 6.226], [4.921, 0.726, 11.422], [6.58, 3.336, 11.894], [2.502, 4.249, 11.104], [9.457, 5.297, 13.636], [10.289, 2.43, 18.494], [1.55, 0.078, 21.721], [10.295, 8.183, 23.731], [5.27, 6.409, 17.955], [6.875, 7.714, 18.458], [3.298, 1.494, 22.204], [1.887, 8.784, 12.77], [10.284, 1.208, 20.096], [6.799, 0.124, 23.676], [1.365, 0.932, 18.03], [10.296, 6.743, 22.208], [3.264, 6.471, 19.808], [4.833, 3.765, 17.842], [8.558, 5.043, 19.603], [5.046, 7.857, 21.917], [0.202, 7.528, 16.201], [1.601, 10.2, 19.6], [5.194, 8.916, 18.028], [5.047, 9.33, 23.306], [8.558, 5.329, 21.722], [3.297, 0.125, 23.677], [8.544, 7.855, 21.92], [3.301, 2.414, 18.376], [1.541, 3.469, 18.126], [6.776, 6.475, 20.077], [6.793, 8.183, 23.734], [5.047, 2.609, 21.914], [6.798, 5.374, 23.676], [5.047, 4.08, 23.305], [1.529, 4.948, 19.632], [6.617, 2.425, 16.271], [10.3, 5.374, 23.681], [3.297, 5.375, 23.679], [3.298, 8.185, 23.732], [8.558, 0.077, 21.722], [1.549, 5.327, 21.722], [10.299, 0.123, 23.679], [10.219, 7.687, 18.366], [10.31, 3.894, 19.96], [8.548, 2.606, 21.919], [3.316, 3.93, 19.885], [6.894, 9.167, 19.868], [1.098, 5.116, 15.397], [1.546, 7.856, 21.921], [10.294, 9.18, 19.773], [3.532, 7.758, 18.228], [3.296, 6.745, 22.206], [6.795, 6.744, 22.208], [1.548, 9.33, 23.307], [5.162, 1.219, 18.217], [6.741, 3.954, 19.698], [8.56, 8.907, 17.836], [5.052, 0.082, 21.721], [10.299, 2.933, 23.729], [8.548, 9.329, 23.306], [6.796, 2.934, 23.73], [1.55, 2.606, 21.917], [1.55, 4.079, 23.306], [8.58, 10.336, 19.581], [3.3, 2.934, 23.731], [3.372, 1.654, 16.44], [5.021, 5.04, 19.51], [6.796, 1.496, 22.206], [10.295, 6.475, 20.08], [8.608, 1.155, 18.07], [8.551, 4.079, 23.306], [5.134, 10.318, 19.614], [6.899, 1.212, 20.058], [6.919, 2.445, 18.282], [10.299, 1.493, 22.205], [5.048, 5.33, 21.72], [2.922, 6.667, 16.5], [0.174, 10.082, 14.262], [5.223, 9.029, 14.149], [4.998, 5.304, 15.832], [3.244, 1.194, 20.025], [0.358, 8.905, 10.692], [2.883, 2.792, 12.881], [1.666, 8.702, 18.055], [9.314, 3.559, 15.23], [9.086, 8.83, 15.274], [8.509, 6.435, 18.142], [5.445, 0.48, 14.447], [8.661, 3.636, 18.112], [0.008, 4.294, 11.387], [3.402, 9.195, 19.783], [5.127, 8.492, 10.057], [5.004, 1.926, 15.518], [0.974, 5.999, 17.962], [2.068, 10.325, 15.995], [3.941, 8.901, 15.384]]}, "structure_after_r2SCAN": {"cell_angstrom": [10.5, 10.5, 29.0], "elements": "O O O O O Si Si O Si Si Si Si O O O O O O Si O O O Si O Si Si O Si Si O O O O O O Si O O O O Si O O O O Si Si Si O O O Si Si Si O O O O O O O Si O O O Si O O Si Si O O Hf O O O Hf Hf O O O O Hf O O Hf O O Hf O Hf O O O Hf O O O O O Hf Hf O O O O O O O Hf O O O O O O O Hf Hf Hf Hf O O O O O Hf O O Hf Hf O O Hf Hf O O Hf Hf O Hf Hf O O O Nb Ca O O Ca O O Ca O O O Ca O Ca Nb O Ca O", "tags": "0001110111010010110000111011001110100011000101001010110000100111100011111221121121211121112222111222211222222112111211222111222222121121121112211111111111111111111", "positions_angstrom": [[0.65, 7.372, 8.719], [7.923, 1.244, 8.948], [8.606, 9.774, 5.935], [4.392, 6.348, 10.732], [3.517, 1.171, 10.852], [8.014, 6.55, 10.083], [7.054, 9.508, 6.378], [7.014, 8.523, 14.798], [8.369, 2.799, 9.334], [5.516, 6.156, 11.959], [3.577, 5.791, 7.31], [1.53, 10.347, 13.116], [9.646, 9.429, 8.243], [1.666, 3.479, 5.383], [8.647, 8.037, 10.072], [0.365, 2.667, 7.481], [1.043, 3.238, 13.232], [1.92, 6.704, 10.964], [6.63, 6.561, 7.113], [2.725, 1.775, 7.004], [2.504, 6.864, 6.711], [7.392, 6.573, 8.558], [0.274, 4.175, 14.237], [1.2, 0.524, 11.624], [8.388, 4.314, 14.136], [6.426, 0.661, 8.685], [5.641, 0.208, 9.988], [1.792, 8.278, 11.215], [10.016, 9.482, 6.674], [9.395, 3.806, 5.61], [9.764, 2.733, 10.019], [8.992, 5.414, 10.42], [7.794, 3.278, 12.972], [0.58, 0.2, 6.492], [5.133, 7.047, 13.229], [1.262, 1.297, 7.494], [8.175, 3.65, 7.923], [7.003, 2.709, 5.684], [7.104, 3.252, 10.335], [5.666, 4.569, 12.122], [0.353, 3.848, 6.334], [1.536, 0.612, 8.923], [5.041, 6.431, 7.402], [5.105, 9.693, 12.137], [3.737, 4.37, 6.564], [1.622, 6.291, 16.061], [5.783, 1.675, 5.993], [3.136, 2.977, 5.999], [7.309, 5.256, 14.752], [4.432, 2.27, 5.266], [2.83, 0.599, 13.665], [7.929, 3.869, 6.337], [2.966, 5.572, 10.379], [2.197, 0.318, 10.37], [6.676, 9.743, 7.95], [6.801, 7.912, 6.208], [5.627, 1.62, 7.628], [6.175, 0.134, 5.551], [6.749, 6.847, 11.125], [0.434, 5.36, 6.951], [0.163, 8.031, 6.258], [10.058, 8.402, 9.41], [2.823, 9.235, 10.286], [5.635, 1.953, 12.052], [4.796, 3.297, 14.438], [0.928, 6.899, 7.164], [2.892, 5.455, 8.741], [7.207, 5.324, 6.226], [4.962, 0.635, 11.429], [6.628, 3.268, 11.871], [2.636, 4.216, 11.082], [9.691, 5.113, 13.358], [10.686, 2.443, 18.238], [1.94, 0.062, 21.396], [10.684, 8.167, 23.407], [5.648, 6.448, 17.594], [7.259, 7.721, 18.146], [3.687, 1.478, 21.88], [1.964, 8.753, 12.731], [10.648, 1.192, 19.807], [7.188, 0.108, 23.351], [1.717, 0.937, 17.803], [10.685, 6.727, 21.883], [3.623, 6.478, 19.367], [5.09, 3.803, 17.481], [8.936, 5.05, 19.291], [5.435, 7.841, 21.593], [0.528, 7.502, 15.872], [1.991, 10.156, 19.306], [5.647, 8.964, 17.709], [5.436, 9.314, 22.982], [8.947, 5.313, 21.397], [3.686, 0.109, 23.353], [8.933, 7.839, 21.595], [3.633, 2.446, 18.103], [1.911, 3.491, 17.827], [7.14, 6.468, 19.749], [7.182, 8.167, 23.409], [5.436, 2.592, 21.59], [7.188, 5.357, 23.352], [5.436, 4.064, 22.98], [1.913, 4.981, 19.312], [7.056, 2.502, 15.988], [10.689, 5.358, 23.357], [3.686, 5.359, 23.354], [3.687, 8.169, 23.407], [8.947, 0.061, 21.397], [1.938, 5.311, 21.398], [10.688, 0.107, 23.354], [10.599, 7.679, 18.048], [10.702, 3.901, 19.678], [8.936, 2.59, 21.594], [3.689, 3.936, 19.62], [7.293, 9.166, 19.566], [1.347, 5.048, 15.074], [1.936, 7.84, 21.596], [10.677, 9.16, 19.467], [3.945, 7.817, 17.755], [3.685, 6.729, 21.882], [7.184, 6.728, 21.883], [1.936, 9.314, 22.982], [5.58, 1.248, 17.76], [7.093, 3.971, 19.317], [8.949, 8.921, 17.513], [5.441, 0.065, 21.396], [10.688, 2.917, 23.404], [8.937, 9.313, 22.982], [7.184, 2.918, 23.406], [1.939, 2.59, 21.593], [1.939, 4.063, 22.982], [8.977, 10.319, 19.275], [3.688, 2.918, 23.406], [3.616, 1.659, 16.211], [5.362, 5.063, 19.157], [7.185, 1.48, 21.881], [10.692, 6.475, 19.762], [9.025, 1.153, 17.766], [8.94, 4.063, 22.981], [5.534, 10.348, 19.255], [7.261, 1.204, 19.717], [7.383, 2.444, 17.969], [10.688, 1.476, 21.88], [5.437, 5.314, 21.396], [3.215, 6.544, 16.172], [0.418, 10.201, 14.258], [5.404, 8.977, 14.165], [5.264, 5.308, 15.541], [3.692, 1.169, 19.7], [0.362, 8.834, 10.718], [3.138, 2.797, 12.868], [2.018, 8.7, 17.72], [9.527, 3.502, 15.069], [9.322, 8.871, 15.12], [8.889, 6.442, 17.838], [5.7, 0.393, 14.432], [9.076, 3.649, 17.825], [0.152, 4.212, 11.269], [3.813, 9.189, 19.376], [5.292, 8.428, 10.065], [5.362, 1.904, 15.482], [1.25, 5.952, 17.623], [2.3, 10.346, 15.838], [4.187, 8.83, 15.501]]}, "run_times": ["melt and quench of 2 cells with the learned potential PET-MAD, 64 runs (163 atoms): 3,437 to 7,328 s each on 4 vCPUs (AMD EPYC).", "r²SCAN relaxation, 128 runs (163 atoms): 124 to 927 s each on 16 vCPUs (AMD EPYC, Intel Xeon).", "HSE06 single point, 4 runs (163 atoms): 582 to 1,084 s each on 16 vCPUs (AMD EPYC, Intel Xeon)."]}